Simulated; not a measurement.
{"formula": "Na3MnCr3O8", "space_group": "R-3m", "property": "band gap", "method": {"name": "HSE06, without phonons or spin–orbit coupling", "program": "dft", "known_error": "In our tests on 44 magnetic insulators of 3d metals, HSE06 missed the measured gap, mostly an edge of absorption, by 0.7 eV on average, and was usually too wide."}, "notes": ["Whether the gap is direct is judged in the zone of the magnetic cell, which is twice as large as the crystal's primitive cell and folds its bands.", "Excitations within a partly filled d shell can absorb light far below this gap.", "The remaining notes are on the crystal's structure and ground state.", "A non-collinear magnetic order, of which none was calculated, may be lower.", "r²SCAN+U can choose the wrong magnetic order, or give one to a crystal that really has none."], "caution": "The crystal's structure or ground state is in some doubt; see the notes after the results.", "structure": {"cell": {"a": 5.874, "c": 16.153}, "sites": [["Na", "9d", 0.5, 0, 0.5], ["Mn", "3a", 0, 0, 0], ["Cr", "9e", 0.5, 0, 0], ["O", "6c", 0, 0, 0.2677], ["O", "18h", 0.1601, 0.8399, 0.063]], "relaxed_in": "r²SCAN+U (U = 1.7 eV on Mn and 1 eV on Cr)", "starting_structure": "a calculated one, made by putting other elements into a structure from the Materials Project or the Crystallography Open Database and relaxing it with the learned potential PET-OMat"}, "values": {"band_gap_eV": 3.16, "gap_type": "direct", "least_direct_gap_eV": 3.16, "sizes_of_the_largest_moments_within_atomic_spheres_μB": {"Mn": 2.71, "Cr": 2.47}}, "ground_state": {"method": "r²SCAN+U", "program": "dft", "energy_above_hull_meV_per_atom": 0, "band_gap_eV": 1.83, "magnetic_order": "antiferromagnetic"}, "notes_on_the_results": {"notes": ["The remaining notes are on the crystal's structure and ground state.", "In its magnetic order, a distortion shifts atoms by up to 0.02 Å, which is averaged out in the structure that is given."]}, "run_times": {"this_property": ["HSE06 single point with band energies (30 atoms, 24 k-points, bands at 6 k-points, spin-polarised): 96 s on 16 vCPUs (AMD EPYC)."]}}